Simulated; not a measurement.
{"fragment": "N2", "formula": "N2", "covered_by": "acac*, 3 in the cell, or 1.9 a nm²", "abbreviations": {"acac": "acetylacetonate, C5H7O2"}, "face": "Rh(111)", "about": "Part of a network of reactions for the thermal atomic layer deposition of Rh on itself. The slab was cut from the crystal at rev-vdW-DF2's lattice (a = 3.811 Å), and is 6.6 Å thick, with its lowest 50% of atoms held. In rev-vdW-DF2's tests of this slab with Cl, CO and an adatom, a finer k-mesh than the energies' moved an energy of adsorption by up to 0.01 eV (0.6%), a wider cell (where the site was the same) by 0.04 eV (2.1%), and more held layers by 0.06 eV (3.0%), where the percentages are of those energies' mean size. The clean slab has no moment in rev-vdW-DF2, but r²SCAN+rVV10 has a magnetic state that is 3 meV an atom lower, which isn't used.", "method": "Plane-wave PAW DFT in our DFT code. rev-vdW-DF2 made the structures and vibrations, from starts that learned potentials proposed, and r²SCAN+rVV10, optB88-vdW and RPBE are single points on those structures. optB88-vdW is close kin to rev-vdW-DF2, so their agreement shows little. RPBE has no dispersion, so it binds large fragments too weakly, to the slab and to each other. A star marks what is adsorbed. Energies are electronic, with no zero-point energy unless they say so. PET-MAD ran with D3 dispersion. The slab is Rh100, with its lowest 50 atoms held, in a cell of 1.57 nm² by 25 Å, with a dipole correction. Its k-mesh is 2×2 shifted for structures and 3×3 for energies, which are extrapolated from a Gaussian smearing of 0.2 eV. Each energy had a search for lower electronic states. rev-vdW-DF2's also tested for a magnet, and the other methods have spin only where it found one. In a bond or a structure the slab's atoms are marked (s) and the layer's (l), and z is from the slab's highest atom under the layer alone. Atoms count as bonded within 1.22 times the sum of their covalent radii plus 0.1 Å, and hollows of different stacking aren't told apart. Wavenumbers are with the slab held still, so by the reduced mass the stretch of a bond to one of its atoms is too low, by up to about half where that atom is much the lighter. The layer is held still too, so the stretch of a heavy atom's bond to one of its light atoms can be several times too low. The layer's copies are spectators, and whatever the equation names is added to them. Every structure has that same count, which stay whole on the slab but are arranged anew, and its energy is taken against the layer alone, as its own search arranged it, which needn't be the lowest way. What is added can squeeze the spectators into the rest of a small cell, which can cost more than on a wide face at this coverage. Only a metal atom that is added, bare or in a complex, may bond to spectators, and not if one of its ligands is their like. Any other bond to one counts as another species, and so as another step. Whether such a layer would form, or last at a process's temperature, isn't tested here.", "the_layer_alone_in_rev-vdW-DF2": {"copies_by_their_bonds": {"C to 1 Rh (×3); O to 1 Rh; O to 2 Rh": 3}}, "known_errors": ["Against 9 binding energies of H, O and small molecules on Ru, Rh and Ir, derived from measurements, the mean absolute error was 0.33 eV (29% of the mean size) in rev-vdW-DF2, 0.49 (43%) in r²SCAN+rVV10, 0.33 (29%) in optB88-vdW and 0.29 (25%) in RPBE. In rev-vdW-DF2, all of them were too strong. RPBE's error is mostly that of NH₃ and two alkanes, which it binds too weakly or not at all. In rev-vdW-DF2, 7 differences between them of over 0.2 eV (0.61 on average) were 25% off, and 100% had the right sign. So rev-vdW-DF2 missed our pass mark (0.2 eV and 25%, with differences under 50% off and 85% right in sign). Trends between faces are barely tested. No measured case had a halogen, a precursor or a large ligand, or was on Mo or a compound.", "That check is of clean faces. Among spectators only two values were checked, water's binding among O on Ru and CO's barrier to burning among O on Rh (with 0.44 of a layer, against the measured 0.5), and the mean absolute error was 0.18 eV (20% of the mean size) in rev-vdW-DF2, 0.33 (37%) in r²SCAN+rVV10, 0.18 (21%) in optB88-vdW and 0.27 (30%) in RPBE. These are too few for a pass.", "A lower arrangement may exist. A fragment that is no step's reactant has seldom had such a start.", "Of 161 random states and tops on covered faces, a search twice as long from another seed found one lower by over 0.1 eV for 29 (18%), by 1.12 eV at most, and only a higher one for 25. It found one for 1 of the 2 that had none.", "In 14 random cases with no spin in the narrower cells, VASP's r²SCAN+rVV10 gave the saddles' heights over their two ends within 0.008 eV of this program's on average (1.0% of their mean size), and 0.04 eV at worst."], "search": "The learned potential PET-MAD relaxed 73 starts, and then 32 changes to the lowest. Another learned potential relaxed the lowest again. DFT relaxed 4 of the proposed structures.", "reaction": "N2(g) → N2*", "its_energy_eV": {"covered": {"rev-vdW-DF2": -0.68, "r²SCAN+rVV10": -0.81, "optB88-vdW": -0.71, "RPBE": -0.09, "range": "0.72 eV, 126% of their mean size (0.13 eV without RPBE)", "signs": "agree"}, "clean": {"rev-vdW-DF2": -0.64, "r²SCAN+rVV10": -0.76, "optB88-vdW": -0.63, "RPBE": -0.21}}, "rise_from_the_clean_face_eV": {"rev-vdW-DF2": -0.04, "r²SCAN+rVV10": -0.05, "optB88-vdW": -0.08, "RPBE": 0.11, "range": "0.19 eV, of values near zero (0.04 eV without RPBE)", "signs": "differ, but only by RPBE's"}, "in_rev-vdW-DF2": {"bonded": "N to 1 Rh", "bonded_on_the_clean_face": "N to 1 Rh", "bonds_to_the_slab_Å": {"N1–Rh(s)": [1.92]}, "own_bonds_Å": {"N1–N2": 1.12}, "bader_charge_e": -0.19, "bader_charges_e": {"N1": -0.22, "N2": 0.03}, "work_function_eV": {"the_layer_alone": 4.37, "with_it": 4.43}, "wavenumbers_cm-1": "68 93 335 340 346 2146", "to_the_nearest_spectators_Å": ["N2–H(l) 2.86", "N1–O(l) 2.99", "N1–O(l) 3.89"], "structure_Å": "N1 0.00 0.00 1.91; N2 0.04 0.04 3.03; Rh(s) -0.07 -0.03 -0.01; H(l) 1.20 2.61 2.56; O(l) -2.98 -0.30 1.91; O(l) -0.99 3.75 1.56"}, "notes": ["Some of the clean face's values are from a cell of another width."], "run_times": ["a search for a fragment's layers with the learned potential PET-MAD (226 atoms): 5,466 s on 16 vCPUs (AMD EPYC).", "anneals by molecular dynamics, and relaxations with a learned potential, and not DFT (142 atoms): 129 s on one shared H100.", "relaxations with a learned potential, and not DFT, 2 runs (142 to 144 atoms): 2 s each on one shared H100.", "rev-vdW-DF2 relaxation of a slab in our DFT code, 9 runs (142 to 144 atoms): 173 to 657 s each on 16 vCPUs (AMD EPYC, Intel Xeon).", "a run of our DFT code that needed more memory (142 atoms): 953 s on 16 vCPUs (AMD EPYC).", "rev-vdW-DF2 single point on a slab in our DFT code, with a search for lower electronic states (142 atoms): 484 s on 32 vCPUs (AMD EPYC).", "a search for a fragment's poses with the learned potential PET-MAD (102 atoms): 152 s on 16 vCPUs (AMD EPYC).", "a search for a fragment's poses among spectators with the learned potential PET-MAD (144 atoms): 441 s on 16 vCPUs (AMD EPYC).", "rev-vdW-DF2 single point on a slab in our DFT code, with a search for lower electronic states, 3 runs (142 to 144 atoms): 87 to 1,456 s each on 16 vCPUs (AMD EPYC, Intel Xeon).", "r²SCAN+rVV10 single point on a slab in our DFT code, with a search for lower electronic states, 2 runs (142 to 144 atoms): 513 to 516 s each on 16 vCPUs (AMD EPYC).", "optB88-vdW single point on a slab in our DFT code, with a search for lower electronic states, 2 runs (142 to 144 atoms): 153 to 167 s each on 16 vCPUs (AMD EPYC, Intel Xeon).", "RPBE single point on a slab in our DFT code, with a search for lower electronic states, 2 runs (142 to 144 atoms): 112 to 143 s each on 16 vCPUs (AMD EPYC).", "rev-vdW-DF2 force constants of an adsorbate by finite differences in our DFT code (144 atoms): 436 s on 16 vCPUs (AMD EPYC)."]}